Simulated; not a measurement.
{"formula": "Tl6TeS2", "space_group": "P31m", "property": "relaxed structure and formation energy", "method": {"name": "r²SCAN+rVV10", "program": "our DFT code", "known_error": "On layered crystals in our tests, it missed measured formation enthalpies by 0.08 eV per atom and volumes by 1.9% on average. Its competing phases and elements may have used any of our builds. Put on one zero, their energies agreed within 0.13 meV per atom in nine of ten, but about one magnetic run in fifty ended in another state."}, "notes": ["The values with spin–orbit coupling rest on a further run, with no atom moved. All the others leave it out. In our tests on six compounds, our DFT code and VASP differed by 0.01 eV per atom on average in the coupling's effect on the formation energy.", "The hull is built from a list of measured and predicted phases of these elements, in the same method. Most of those were relaxed by a learned potential and then loosely by DFT, which in a few left the potential's cell as it was.", "Without spin–orbit coupling, which lowers free atoms of Tl, Pb, Bi and Po, the cohesive energy is too high.", "A label such as Tl1 counts that element's sites, in the structure's order.", "The formation energy is relative to hcp Tl, trigonal Te and orthorhombic S₈.", "Without spin–orbit coupling, a narrow gap in r²SCAN+rVV10 of a compound of Sb, Te, Hg or Tl can be too wide as well as too narrow.", "With spin–orbit coupling a gap in r²SCAN+rVV10 is usually too narrow, so it needn't be nearer the real one than the gap without."], "caution": "Some of these results are doubtful; see the notes after them.", "structure": {"cell": {"a": 7.201, "c": 6.153}, "sites": [["Tl", "3c", 0.2858, 0, 0], ["Tl", "3c", 0.5718, 0, 0.4592], ["Te", "1a", 0, 0, 0.5743], ["S", "2b", "1/3", "2/3", 0.782]], "relaxed_in": "r²SCAN+rVV10", "before_relaxation": {"source": "a calculated one, made by putting other elements into a structure from the Materials Project or the Crystallography Open Database and relaxing it with the learned potential PET-OMat", "space_group": "P31m", "cell": {"a": 7.622, "c": 6.566}, "sites": [["Tl", "3c", 0.3475, 0, 0], ["Tl", "3c", 0.6258, 0, 0.4848], ["Te", "1a", 0, 0, 0.7121], ["S", "2b", "1/3", "2/3", 0.7532]]}}, "values": {"formation_energy_eV_per_atom": -0.386, "energy_above_hull_meV_per_atom": 7, "cohesive_energy_eV_per_atom": 2.92, "band_gap_eV": 1.07, "gap_is_direct": false, "least_direct_gap_eV": 1.27, "density_g_per_cm3": 8.52, "volume_Å3_per_atom": 30.7, "magnetic_order": "none", "formation_energy_with_spin_orbit_eV_per_atom": -0.319, "band_gap_with_spin_orbit_eV": 0.88, "least_direct_gap_with_spin_orbit_eV": 1.03, "dimensions_of_bonding": 2, "is_polar": true, "nearest_neighbours_Å": {"Tl–S": 2.92, "Tl–Te": 3.16}, "neighbours": {"Tl1": "2 S at 2.92 Å (91° apart), 1 Te at 3.33 Å and 3 Tl (1 at 3.50 and 2 at 3.56 Å)", "Tl2": "2 S at 2.92 Å, 1 Te at 3.16 Å and 5 Tl (1 at 3.50 and 4 at 3.71 Å)", "Te": "6 Tl (3 at 3.16 and 3 at 3.33 Å)", "S": "6 Tl at 2.92 Å [STl₆ octahedron, angles 79 to 101°]"}, "lowest_mixture_of_other_formulas": [{"formula": "Tl2S", "space_group": "P3", "share_of_atoms": 0.667, "formation_energy_eV_per_atom": -0.418, "structure_is_from": "the Materials Project"}, {"formula": "Tl2Te", "space_group": "C2/c", "share_of_atoms": 0.333, "formation_energy_eV_per_atom": -0.342, "structure_is_from": "the Materials Project"}], "energy_above_that_mixture_meV_per_atom": 7}, "notes_on_the_results": {"notes": ["DFT reaches this structure both by itself and after a learned potential has taken the relaxation's first steps. No distortion of lower symmetry was looked for, except any that an order of spins or orbitals brings, so the crystal may be unstable against one.", "The crystal's relaxation moved far from the starting structure.", "Through its 1 Te and 2 S, each Tl shares edges with 3 Tl, and corners with 9 Tl (Tl–Te/S–Tl 65 to 163°).", "The strongest bonds, judged by their lengths, form layers, and the shortest contact between those is Tl–Tl at 3.50 Å.", "Another structure of this formula, one from Alexandria in space group C2/m, lies 33 meV per atom above the crystal.", "No moments survive from a start with parallel spins.", "The band gap is indirect, from a point near k = (0.64, −0.3, 0.49) to a point near k = (0.08, 0.01, 0). The least direct gap lies at L. Here k is in the reciprocal axes of the conventional cell."]}, "run_times": {"relaxation_and_ground_state": ["Our DFT code, r²SCAN+rVV10 single point, 3 runs (9 atoms, 36 k-points): from 7 s to 20 s (spin-polarised) on 4 vCPUs (Intel Xeon), summing to 47 s.", "Our DFT code, r²SCAN+rVV10 relaxation, 4 runs (9 atoms): from 8 s (4×4×4 k-mesh, 2 steps) to 34 s (36 k-points, 9 steps) on 4 vCPUs, summing to 87 s.", "Our DFT code, r²SCAN+rVV10 relaxation (9 atoms, 150 k-points, 4 steps): 8 s on 16 vCPUs (AMD EPYC).", "Our DFT code, r²SCAN+rVV10 single point with band energies, 3 runs (9 atoms, 4×4×4 k-mesh): from 8 s (bands at 21 k-points) to 35 s (bands at 49 k-points) on 4 vCPUs, summing to 57 s.", "Our DFT code, r²SCAN+rVV10 single point with band energies, 2 runs (9 atoms, 4×4×4 k-mesh): 12 s (bands at 84 k-points) and 16 s (bands at 91 k-points) on 16 vCPUs (Intel Xeon).", "Our DFT code, r²SCAN+rVV10+SOC single point with band energies, 2 runs (9 atoms, 36 k-points): 10 s (with a search for the band edges over many further k-points) and 14 s (bands at 11 k-points) on 16 vCPUs.", "Together these used 29 vCPU-minutes."]}}